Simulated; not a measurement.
{"formula": "ZrRh", "space_group": "Pnma", "property": "optical response and colour of a metal", "method": {"name": "r²SCAN", "program": "dft", "known_error": "In our tests on 21 metals, its reflectance near 633 nm missed the measured one by 4 percentage points in the median, but by 19 to 28 in copper, TiN and AuAl₂, and in an earlier test by 38 in VN."}, "notes": ["The spectrum is that of independent particles, without local fields or spin–orbit coupling. The free electrons' damping isn't calculated, but taken as 0.1 eV. The transitions between bands are smeared by 0.1 eV, and their lifetimes, which would smooth peaks and dips, are left out.", "A reflectance is a flat surface's at normal incidence, and the colour is that of its mirror reflection in daylight. They and ε are means over polarisations. The film is free-standing and has that mean ε, and the sunlight is AM1.5G. The sphere is far smaller than the wavelength, and a value for a range is a mean over photon energy.", "The lowest plasmon is taken as the first energy at which ε₁ rises through zero with an ε₂ under 2, or under 5 if that zero is sharp. The strongest peak of energy loss can lie far higher. Over 8 eV ε₁ often grazes zero, so the plasmon can be many eV wide, and another zero could have counted. Its energy hasn't been tested against measurement."], "values": {"unscreened_plasma_energy_of_free_electrons_eV": 3.15, "least_unscreened_plasma_energy_over_polarisations_eV": 2.8, "polarisation_of_plasmon_and_onset": "along b", "lowest_plasmon_eV": 12.93, "interband_onset_eV": null, "reflectance_percent": {"450 nm": 51, "550 nm": 51, "633 nm": 51, "650 nm": 52}, "permittivity_at_633_nm": {"ε1": 5.7, "ε2": 20}, "interband_ε2": {"0.5 eV": 69, "0.75 eV": 54, "1 eV": 38, "1.25 eV": 27, "1.5 eV": 23, "2 eV": 20, "3 eV": 19, "5 eV": 14}, "colour_CIELAB": {"L*": 76, "a*": 0, "b*": 0, "C*": 0}, "sunlight_absorbed_by_an_opaque_piece_percent": 45, "daylight_through_a_10_nm_film_percent": 22, "width_of_hyperbolic_range_eV": 0.0, "absorption_of_a_small_sphere_in_water_um2_per_um3": {"400 to 700 nm": 11, "700 to 1350 nm": 4.9}, "mean_interband_ε2_from_800_to_2500_nm": 41}, "structure": {"cell": {"a": 6.147, "b": 4.474, "c": 5.261}, "sites": [["Zr", "4c", 0.1763, 0.25, 0.141], ["Rh", "4c", 0.0466, 0.25, 0.6701]], "relaxed_in": "r²SCAN", "starting_structure": "a calculated one from the Materials Project"}, "ground_state": {"method": "r²SCAN", "program": "dft", "energy_above_hull_meV_per_atom": 0, "magnetic_order": "none"}, "notes_on_the_results": {"notes": ["The free electrons' plasma energy is 3.15 eV (3.2 along a, 3.4 along b and 2.8 along c). The plasmon is given for light polarised along b, where the crystal conducts best. That polarisation's ε₁ first rises through zero at 1.13 eV, but with an ε₂ of 21 that is too damped to count as a plasmon. The lowest zero that is sharp, or has little loss, is the plasmon at 12.93 eV.", "For light polarised along b, the ε₂ of the transitions between bands is already over 1 at 0.3 eV, the lowest energy that is looked at, so no onset is given. A clear window, in which it stays under 1 just above the plasmon, is looked for only where the plasmon lies under 5 eV.", "At 633 nm, depending on the polarisation, it reflects 55% along a, 46% along b and 52% along c, a contrast of 9 points.", "The absorption of a small sphere of it in water has no strong, clear peak between 0.5 and 5 eV, but rises to 39 μm² per μm³ by 5 eV. The sphere's plasmon needs ε₁ near −3.5 and a small ε₂.", "From 0.3 eV, the lowest energy that is looked at, to 0.90 eV, ε₁ is negative for one polarisation and positive for another, and that is the widest of several such stretches. But to count as hyperbolic it has to be larger in size than ε₂ in both, and no such range is 0.05 eV wide. Within that stretch it comes nearest at 0.39 eV, where ε is 15 + 107i along a, −34 + 77i along b and 27 + 62i along c."]}, "run_times": {"this_property": ["r²SCAN single point with independent-particle optics (8 atoms, 420 k-points, 83 empty bands): 36 min on 4 vCPUs (AMD EPYC)."]}}